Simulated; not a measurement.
{"formula": "YAg2Al", "space_group": "Fm-3m", "property": "orbital make-up of the electronic states", "method": {"name": "r²SCAN, with Löwdin's projections of the states", "program": "our DFT code", "known_error": "In our tests on 61 crystals, our DFT code and VASP agreed within 0.05 eV on a centre and 1 point on a share nine times in ten, but another choice of orbitals often changes a share by 10 to 60% of itself, and typically moves a centre by 0.1 eV, or by 0.3 for an early metal's d and 0.7 for a metal's p."}, "notes": ["Our DFT code projects the states on free atoms' orbitals, made orthogonal by Löwdin's method, and our own script averages over energy, so counts and shares are approximate.", "A shell's centre is the mean energy of the middle 80% of its filled states, over all its element's atoms, and its marks are the means around their 10% and 90% points. Its count includes its share of the bonds, so a formally empty shell has one too.", "Energies are from the Fermi level, and states are counted down to −12 eV, or −17 for Y 4d and Al 3p. A shell may have gaps between its marks, so its centre is a mean and needn't be a level. Weight in a distant band can pull a mark far out, and the centre too.", "Densities of states are of both spins, and are converged to about 5%, except beside narrow peaks and in dips. Those at the Fermi level are averaged over about 0.1 eV, so beside a steep edge they take in its tail.", "The rest of the states lies in shells that aren't named, such as most elements' outer s, or in no orbital, as between the atoms. Most metals' empty p shells aren't projected on, so their neighbours' counts and shares take in part of that weight.", "The d shell of Y is wide enough to take in part of the neighbours' states, so its weight in the filled states and at the Fermi level can be too high."], "structure": {"cell": {"a": 6.8}, "sites": [["Y", "4a", 0, 0, 0], ["Ag", "8c", 0.25, 0.25, 0.25], ["Al", "4b", 0.5, 0.5, 0.5]], "relaxed_in": "r²SCAN", "starting_structure": "a calculated one from the Alexandria database"}, "values": {"filled_shells": {"Y 4d": {"electrons_per_atom": 2.4, "centre_eV": -2.35, "lower_mark_eV": -6.0, "upper_mark_eV": -0.3}, "Ag 4d": {"electrons_per_atom": 9.7, "centre_eV": -5.27, "lower_mark_eV": -5.9, "upper_mark_eV": -4.4}, "Al 3p": {"electrons_per_atom": 2.7, "centre_eV": -2.41, "lower_mark_eV": -5.7, "upper_mark_eV": -0.4}}, "states_at_the_fermi_level_per_eV_per_atom": 0.34, "mean_states_per_eV_per_atom_in_ranges_from_the_fermi_level": {"−1.5 to 0 eV": 0.48, "−0.3 to 0 eV": 0.42, "0 to 0.3 eV": 0.27, "0 to 1.5 eV": 0.26}, "shares_at_the_fermi_level_percent": {"Y 4d": 51, "Al 3p": 27, "Ag 4d": 8, "the rest": 14}, "states_at_the_fermi_level_per_eV_per_atom_of_its_element": {"Y 4d": 0.69, "Ag 4d": 0.054, "Al 3p": 0.37}}, "ground_state": {"method": "r²SCAN", "program": "our DFT code", "energy_above_hull_meV_per_atom": 51, "magnetic_order": "none"}, "notes_on_the_results": {"notes": ["Within 1.5 eV of the Fermi level the density of states, per eV and atom and averaged over about 0.1 eV, is highest (0.58) at −0.40 eV. It stays above half of that from −2.88 to +0.13 eV, which reaches beyond those 1.5 eV. Within 1.5 eV of the Fermi level it is lowest (0.20) at +0.55 eV."]}, "run_times": {"this_property": ["Our DFT code, r²SCAN single point with density of states (4 atoms, 9×9×9 k-mesh, 17×17×17 k-mesh for the density of states): 7 s on 4 vCPUs (AMD EPYC)."]}}